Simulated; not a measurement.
{"formula": "TlAgNpCl6", "space_group": "P-31c", "property": "magnetic ground state among collinear orders", "method": {"name": "r²SCAN+U (U = 1 eV on Np)", "program": "dft", "known_error": "Our tests don't give its error for the magnetic order of a compound of Np or Pu, and it can choose the wrong order, or give one to a crystal that really has none."}, "notes": ["The moments are spins alone, and a site's is that within a sphere whose radius is about 0.4 of its atom's shortest bond.", "The values with spin–orbit coupling rest on a further run, with no atom moved and the spins started along c. All the others leave it out. A small change in an actinide's spin doesn't show that the coupling matters little.", "The moments on neptunium are the spins alone, without the orbital moment, which opposes the spin and is usually as large or larger. The real moments on neptunium, and their order, may be quite different, or they may vanish."], "caution": "Some of these results are doubtful; see the notes after them.", "values": {"magnetic_order": "ferromagnetic", "kind_of_order_is_decided_in_this_method": false, "net_moment_μB_per_formula_unit": 3.0, "magnetisation_T": 0.12, "site_moments_μB": {"Np": 2.89}, "with_spin_orbit": {"sizes_of_spin_moments_μB": {"Np": 2.74}, "net_spin_moment_μB_per_formula_unit": 2.87}, "without_it_on_the_same_k_points": {"sizes_of_spin_moments_μB": {"Np": 2.89}, "net_spin_moment_μB_per_formula_unit": 3.0}, "list_of_orders": [{"order": "parallel spins", "energy_meV_per_magnetic_atom": 0}, {"order": "spins opposed in none of the Np–Np pairs at 6.89 Å and half at 8.14 Å", "energy_meV_per_magnetic_atom": 0.0}, {"order": "spins opposed in none of the Np–Np pairs at 6.89 Å and all at 8.14 Å", "energy_meV_per_magnetic_atom": 0.0}, {"order": "spins opposed in 2/3 of the Np–Np pairs at 6.89 Å and half at 8.14 Å", "energy_meV_per_magnetic_atom": 0.1}]}, "structure": {"cell": {"a": 6.888, "c": 14.214}, "sites": [["Tl", "2b", 0, 0, 0], ["Ag", "2c", "1/3", "2/3", 0.25], ["Np", "2d", "2/3", "1/3", 0.25], ["Cl", "12i", 0.015, 0.3662, 0.6423]], "relaxed_in": "r²SCAN+U (U = 1 eV on Np)", "starting_structure": "a calculated one from the Alexandria database"}, "ground_state": {"method": "r²SCAN+U", "program": "dft", "energy_above_hull_meV_per_atom": 10}, "notes_on_the_results": {"notes": ["By their coarse meshes of k-points, the list's energies can be several meV off.", "The lowest orders that were compared lie within 1 meV per magnetic atom of each other, so in this method the crystal would order only below about 10 K, if at all, unless other pairs of spins couple more strongly.", "The magnetic order is undecided, since the lowest states are too close to rank with confidence. One of them has opposed spins and no net moment, and the values are for another.", "This is the lowest state found from seven collinear starts. The list's distances and energies, per Np, are from rougher runs with fewer k-points, on the structure relaxed from parallel spins. The list leaves out further states, from +0.1 up.", "The electrons with a U may settle in several states, and this is the lowest that a search found in this cell."]}}